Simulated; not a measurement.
{"formula": "YAgSn2", "space_group": "P4/mmm", "property": "orbital make-up of the electronic states", "method": {"name": "r²SCAN, with Löwdin's projections of the states", "program": "our DFT code", "known_error": "In our tests on 61 crystals, our DFT code and VASP agreed within 0.05 eV on a centre and 1 point on a share nine times in ten, but another choice of orbitals often changes a share by 10 to 60% of itself, and typically moves a centre by 0.1 eV, or by 0.3 for an early metal's d and 0.7 for a metal's p."}, "notes": ["Our DFT code projects the states on free atoms' orbitals, made orthogonal by Löwdin's method, and our own script averages over energy, so counts and shares are approximate.", "A shell's centre is the mean energy of the middle 80% of its filled states, over all its element's atoms, and its marks are the means around their 10% and 90% points. Its count includes its share of the bonds, so a formally empty shell has one too.", "Energies are from the Fermi level, and states are counted down to −12 eV, or −17 for Y 4d, Sn 5s and Sn 5p. A shell may have gaps between its marks, so its centre is a mean and needn't be a level. Weight in a distant band can pull a mark far out, and the centre too.", "Densities of states are of both spins, and are converged to about 5%, except beside narrow peaks and in dips. Those at the Fermi level are averaged over about 0.1 eV, so beside a steep edge they take in its tail.", "The rest of the states lies in shells that aren't named, such as most elements' outer s, or in no orbital, as between the atoms. Most metals' empty p shells aren't projected on, so their neighbours' counts and shares take in part of that weight.", "The d shell of Y is wide enough to take in part of the neighbours' states, so its weight in the filled states and at the Fermi level can be too high.", "These states are calculated without spin–orbit coupling, which would split Sn 5p.", "The remaining notes are on the crystal's structure and ground state.", "r²SCAN puts grey tin, the reference for Sn, about 0.1 eV per atom too far below white tin, the metal (against the real difference in Mehl et al., arXiv:2010.07168). So a metal's formation energy can be about 0.1 eV too high for each Sn atom, as our fit to measured intermetallics also finds, with a wide scatter. That changes its energy above the hull only where elemental Sn is a competing phase."], "structure": {"cell": {"a": 4.629, "c": 4.383}, "sites": [["Y", "1a", 0, 0, 0], ["Ag", "1c", 0.5, 0.5, 0], ["Sn", "2e", 0, 0.5, 0.5]], "relaxed_in": "r²SCAN", "starting_structure": "a calculated one from the Materials Project"}, "values": {"filled_shells": {"Y 4d": {"electrons_per_atom": 2.4, "centre_eV": -2.53, "lower_mark_eV": -7.1, "upper_mark_eV": -0.4}, "Ag 4d": {"electrons_per_atom": 9.8, "centre_eV": -4.99, "lower_mark_eV": -5.4, "upper_mark_eV": -4.0}, "Sn 5s": {"electrons_per_atom": 1.5, "centre_eV": -7.42, "lower_mark_eV": -9.6, "upper_mark_eV": -2.8}, "Sn 5p": {"electrons_per_atom": 2.7, "centre_eV": -2.95, "lower_mark_eV": -6.6, "upper_mark_eV": -0.7}}, "states_at_the_fermi_level_per_eV_per_atom": 0.41, "mean_states_per_eV_per_atom_in_ranges_from_the_fermi_level": {"−1.5 to 0 eV": 0.43, "−0.3 to 0 eV": 0.41, "0 to 0.3 eV": 0.37, "0 to 1.5 eV": 0.43}, "shares_at_the_fermi_level_percent": {"Sn 5p": 45, "Y 4d": 33, "Sn 5s": 8, "Ag 4d": 3, "the rest": 10}, "states_at_the_fermi_level_per_eV_per_atom_of_its_element": {"Y 4d": 0.54, "Ag 4d": 0.056, "Sn 5s": 0.067, "Sn 5p": 0.38}}, "ground_state": {"method": "r²SCAN", "program": "our DFT code", "energy_above_hull_meV_per_atom": 65, "magnetic_order": "none"}, "notes_on_the_results": {"notes": ["Within 1.5 eV of the Fermi level the density of states, per eV and atom and averaged over about 0.1 eV, is highest (0.64) at −1.45 eV. Within 1.5 eV of the Fermi level it is lowest (0.35) at +0.30 eV."]}, "run_times": {"this_property": ["Our DFT code, r²SCAN single point with density of states (4 atoms, 8×8×8 k-mesh, 2,940-point k-mesh for the density of states): 33 s on 4 vCPUs (AMD EPYC)."]}}